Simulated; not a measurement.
{"formula": "WMoMn4", "space_group": "F-43m", "property": "relaxed structure and formation energy", "method": {"name": "r²SCAN", "program": "dft", "known_error": "On magnetic metals in our tests, it missed measured formation enthalpies by 0.08 eV per atom and volumes by 2% on average. Its competing phases and elements may have used any of our builds. Put on one zero, their energies agreed within 0.13 meV per atom in nine of ten, but about one magnetic run in fifty ended in another state."}, "notes": ["A learned potential took the relaxation's first steps, and DFT finished it. No distortion of lower symmetry was looked for, except any that an order of spins or orbitals brings, so the crystal may be unstable against one.", "The values with spin–orbit coupling rest on a further run, with no atom moved and the spins started along c. All the others leave it out.", "The hull is built from a list of measured and predicted phases of these elements, in the same method. Most of those were relaxed by a learned potential and then loosely by DFT, which in a few left the potential's cell as it was.", "In our tests the cohesive energies of 22 transition metals missed by 0.4 eV per atom on average, and a compound carries its elements' errors in proportion.", "The states at the Fermi level are averaged over about 0.1 eV.", "The formation energy is relative to bcc W, bcc Mo and antiferromagnetic δ-Mn (lower in r²SCAN than its usual form).", "Our list of phases has no other structure of this formula, so none was compared.", "r²SCAN can give a metal moments that are too large, or that the real one lacks, and can choose the wrong order."], "caution": "Some of these results are doubtful; see the notes after them.", "values": {"formation_energy_eV_per_atom": 0.141, "energy_above_hull_meV_per_atom": 144, "cohesive_energy_eV_per_atom": 4.28, "band_gap_eV": 0.0, "states_at_fermi_level_per_eV_per_atom": 0.65, "unenhanced_sommerfeld_coefficient_mJ_per_K2_per_mol_of_atoms": 1.52, "density_g_per_cm3": 10.21, "volume_Å3_per_atom": 13.54, "magnetic_order": "antiferromagnetic", "kind_of_order_is_decided_in_this_method": true, "net_moment_μB_per_formula_unit": 0.0, "formation_energy_with_spin_orbit_eV_per_atom": 0.146, "band_gap_with_spin_orbit_eV": 0.0, "states_at_fermi_level_with_spin_orbit_per_eV_per_atom": 0.67, "dimensions_of_bonding": 3, "is_polar": false, "nearest_neighbours_Å": {"Mn–Mn": 2.43, "Mo–Mn": 2.85, "W–Mn": 2.85}, "neighbours": {"W": "12 Mn at 2.85 Å and 4 Mo at 2.98 Å", "Mo": "12 Mn at 2.85 Å and 4 W at 2.98 Å", "Mn": "6 Mn at 2.43 Å, 3 W at 2.85 Å and 3 Mo at 2.85 Å [icosahedron]"}, "lowest_mixture_of_other_formulas": [{"formula": "Mn", "share_of_atoms": 0.667}, {"formula": "WMo", "space_group": "Pm-3m", "share_of_atoms": 0.333, "formation_energy_eV_per_atom": -0.008, "structure_is_from": "OQMD"}], "energy_above_that_mixture_meV_per_atom": 144}, "structure": {"cell": {"a": 6.876}, "sites": [["W", "4a", 0, 0, 0], ["Mo", "4c", 0.25, 0.25, 0.25], ["Mn", "16e", 0.6251, 0.6251, 0.6251]], "relaxed_in": "r²SCAN", "before_relaxation": {"source": "a calculated one from the Alexandria database", "space_group": "F-43m", "cell": {"a": 6.682}, "sites": [["W", "4a", 0, 0, 0], ["Mo", "4c", 0.25, 0.25, 0.25], ["Mn", "16e", 0.6254, 0.6254, 0.6254]]}}, "notes_on_the_results": {"notes": ["In its magnetic order, a distortion strains the crystal by up to 0.5% and shifts atoms by up to 0.06 Å, which is averaged out in the structure that is given."]}, "run_times": {"relaxation_and_ground_state": ["The learned potential PET-OMat, first guess at the structure, which DFT may not use (6 atoms): 12 s on 4 vCPUs (AMD EPYC).", "r²SCAN single point, 24 runs: from 6 s (6 atoms, 8×8×8 k-mesh, light settings) to 42 s (12 atoms, 256 k-points, spin-polarised, light settings) on 4 vCPUs (AMD EPYC), summing to 9.4 min.", "r²SCAN single point, 4 runs (spin-polarised): from 14 s (12 atoms, 256 k-points, light settings) to 40 s (12 atoms, 864 k-points) on 16 vCPUs (AMD EPYC), summing to 95 s.", "r²SCAN relaxation, 2 runs (6 atoms, 8×8×8 k-mesh, spin-polarised): 19 s (9 steps) and 21 s (7 steps) on 4 vCPUs (AMD EPYC).", "r²SCAN relaxation, 4 runs (spin-polarised): from 16 s (6 atoms, 8×8×8 k-mesh, 4 steps) to 40 s (12 atoms, 256 k-points, 7 steps) on 16 vCPUs (AMD EPYC), summing to 2.0 min.", "r²SCAN single point (6 atoms, 8×8×8 k-mesh, spin-polarised, light settings): 86 s on 4 vCPUs (AMD EPYC).", "r²SCAN single point with band energies (12 atoms, 864 k-points, bands at 236 k-points, spin-polarised): 69 s on 16 vCPUs (AMD EPYC).", "r²SCAN single point with density of states (12 atoms, 108 k-points, 864-point k-mesh for the density of states, spin-polarised): 25 s on 16 vCPUs (AMD EPYC).", "r²SCAN+SOC single point with density of states (12 atoms, 108 k-points, 864-point k-mesh for the density of states): 43 s on 16 vCPUs (AMD EPYC).", "Together these used 2.3 vCPU-hours."]}}